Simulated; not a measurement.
{"formula": "SrO2", "space_group": "Pnma", "property": "point defect", "of": {"defect": "Sr vacancy"}, "method": {"name": "r²SCAN supercell at one k-point, searched from several starting structures in PBEsol, corrected for its size, and set against HSE06's band edges", "program": "VASP 6.6.1, with our DFT code for the band edges and the permittivity, and pydefect 0.10.1 for the correction", "known_error": "This sort of defect wasn't checked systematically, but donors' levels deeper than 0.1 eV were 0.4 eV from measured ones on average, and anion vacancies' 0.6 eV; formation energies were 0.5 eV off for Schottky and Frenkel pairs, nearly all in halides, and a like calculation of neutral oxygen vacancies was 0.8 eV off."}, "notes": ["Charges from +2 to −2 were calculated, in a supercell of 48 atoms whose images lie 9.8 Å apart. There, at one mean-value k-point, away from Γ, VASP relaxed eight defect structures with PBEsol, and then, with r²SCAN, the best at each charge that the defect held. A relaxation stops, often at its first step in the second functional, once it is predicted to gain under 4 meV more in the first or 8 meV in the second, and that gain is counted. One that runs out of steps may have up to 50 meV left. The size correction (after Kumagai and Oba) uses a static permittivity of 7.8 to 10.2 by axis.", "Two or more of the vacancy's holes can bond the anions around it in many ways, and the search began from few of those. In our tests on cations' vacancies a wider one lowered some states by over 1 eV, and changed the stable charges of 25 of 38, mostly by adding a positive one low in the gap. So at the charges that hold that many holes the energy may be too high, and a stable charge or a level may be missing or wrong. Whether a charge more positive than −1 is stable isn't known, since that turns on an energy that this method can't give.", "The remaining notes are on the crystal's structure and ground state.", "The crystal's structure is within 0.1 Å of space group Immm.", "The gap in r²SCAN is typically 20 to 30% too narrow, by our tests."], "caution": "Some of these results are doubtful; see the notes after them.", "structure": {"cell": {"a": 8.462, "b": 4.896, "c": 4.402}, "sites": [["Sr", "4c", 0.125, 0.25, 0.2427], ["O", "4c", 0.3705, 0.25, 0.574], ["O", "4c", 0.3798, 0.25, 0.9135]], "relaxed_in": "r²SCAN", "starting_structure": "a calculated one from the Materials Project"}, "values": {"host_band_gap_eV": 4.25, "stable_charges": [-1, -2], "further_charges_may_be_stable": true, "transition_levels": [{"charges": "-1/-2", "above_valence_band_eV": null, "below_conduction_band_eV": null}], "formation_energy_with_fermi_level_at_valence_band_top_eV": {"-1": null, "-2": 4.33}, "formation_energy_with_fermi_level_in_mid_gap_eV": 0.07, "growth_for_these_energies": {"chemical_potentials_from_elements_at_0_K_eV": {"Sr": -5.68}, "in_equilibrium_with": ["solid SrO from the Materials Project"]}}, "ground_state": {"method": "r²SCAN", "program": "our DFT code", "energy_above_hull_meV_per_atom": 23, "magnetic_order": "none"}, "notes_on_the_results": {"notes": ["Aligned by the mean electrostatic potential, HSE06's valence-band top lies 0.86 eV below r²SCAN's, and its conduction-band bottom 0.69 eV above r²SCAN's, whose gap is 2.70 eV with the supercell's settings. Unless it is said below, a deep level stays put while those edges move, so its depth changes by that edge's shift.", "The level (−1/−2) isn't settled: at a charge of −1, its hole might trap itself in so polar a crystal, and no distortion that would trap it was calculated. It isn't known whether the defect can turn positive.", "At a charge of −2, its 8 nearest O (at first 2.54 to 2.60 Å away) move by up to 0.9 Å outwards.", "By these energies the crystal can't form from O₂ at 1000 K and 1 bar (−1.10 eV for O), so the growth that needs the least of that gas is taken, whether or not it is the best.", "These further numbers aren't settled. A state at a charge of −1 isn't counted, since a carrier might trap itself more deeply. If it is counted, then by r²SCAN's own states, at −1 and −2, (−1/−2) lies 0.46 eV above the valence-band top. A carrier in a wide orbital is counted from its band edge there, and moves with it from r²SCAN to HSE06. The energy of so spread a hole depends on the cell. At its one k-point, the perfect crystal's highest filled level lies 0.15 eV below the valence-band top.", "These numbers aren't settled, and are only for information. With the Fermi level at the valence-band top, the formation energy came out at 3.83 eV or less at a charge of 0 and 4.08 eV or less at −1. A bound isn't a run's energy, but that of the next charge with a weakly bound carrier added.", "With the Fermi level less than 2.09 eV below the conduction-band bottom its energy is below zero, so it would form until it had pushed the Fermi level back.", "HSE06 often makes so wide a gap too narrow, by a few tenths of an eV or, in the widest, by over 2 eV, so levels may lie further from one edge or both than is given, and one just inside the true gap may be missed. The edges' error also passes into the formation energies of charged states, and of those with a shallow or localised carrier.", "The remaining notes are on the crystal's structure and ground state.", "The crystal's relaxation moved far from the starting structure.", "The crystal lies 23 meV per atom above another structure of this formula, one from OQMD in space group C2/c.", "Another structure of this formula, a measured one (COD 1010114) in space group I4/mmm, lies 13 meV per atom below the crystal."]}, "run_times": {"this_property": ["Our DFT code, r²SCAN single point, 2 runs (12 atoms): 8 s (48 k-points) and 10 s (216 k-points) on 4 vCPUs (AMD EPYC).", "Our DFT code, HSE06 single point with band energies (12 atoms, 75 k-points, bands at 3 k-points): 46 s on 16 vCPUs (AMD EPYC).", "Our DFT code, r²SCAN single point with band energies (12 atoms, 108 k-points, bands at 4 k-points): 9 s on 4 vCPUs (AMD EPYC).", "Our DFT code, r²SCAN DFPT Γ-point phonons, permittivity and Born charges with their ground state (12 atoms, 72 k-points, further k-points of its own for the field's response): 20 s on 16 vCPUs (AMD EPYC).", "pydefect, finite-size charge corrections, 8 runs: 2 to 4 s each on 4 vCPUs, summing to 20 s.", "Its runs, timed or not, include those on the perfect crystal, and any on an element, but not those behind its hull of competing phases."]}}